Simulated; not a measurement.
{"formula": "C10H14N8O4S2", "space_group": "P2_1/c", "property": "relaxed structure and formation energy", "method": {"name": "r²SCAN+rVV10", "program": "dft", "known_error": "On molecular and organic crystals with hydrogen in our tests, none with a Hubbard U, it put 14 formation energies 0.1 eV per atom below their measured enthalpies, and made volumes 5% too small, on average. Its competing phases and elements may have used any of our builds. Put on one zero, their energies agreed within 0.13 meV per atom in nine of ten, but about one magnetic run in fifty ended in another state."}, "notes": ["The hull is built from a list of measured and predicted phases of these elements, in the same method. Most of those were relaxed by a learned potential and then loosely by DFT, which in a few left the potential's cell as it was.", "The formation energy leaves out zero-point energy, which matters with so much hydrogen, and in our tests those of compounds rich in N–H bonds lay 0.06 to 0.19 eV per atom below their measured enthalpies.", "The cohesive energy is relative to free atoms, and not to free molecules.", "An organic compound can lie far above the hull and still keep, since its bonds change only over high barriers.", "The groups are judged by their atoms' distances, and leave out bonds to metals.", "A label such as C1 counts that element's sites, in the structure's order.", "The formation energy is relative to graphite, H₂ molecules, O₂ molecules, N₂ molecules and orthorhombic S₈.", "Our list of phases has no other structure of this formula, so none was compared.", "In a crystal of molecules, the gap in r²SCAN+rVV10 was typically 35 to 45% narrower than by G₀W₀ in our tests."], "values": {"formation_energy_eV_per_atom": -0.213, "energy_above_hull_meV_per_atom": 243, "cohesive_energy_eV_per_atom": 4.57, "band_gap_eV": 3.99, "gap_is_direct": true, "least_direct_gap_eV": 3.99, "density_g_per_cm3": 1.7, "volume_Å3_per_atom": 9.63, "magnetic_order": "none", "covalent_groups_of_non_metals_per_formula_unit": {"C10H14N8O4S2": 1}, "dimensions_of_bonding": 0, "is_polar": false, "nearest_neighbours_Å": {"H–N": 1.02, "H–O": 1.05, "C–H": 1.09, "C–O": 1.22, "C–N": 1.31, "C–S": 1.74}, "neighbours": {"C1": "2 N at 1.31 and 1.37 Å (110° apart) and 1 S at 1.74 Å", "C2": "2 N at 1.31 and 1.36 Å and 1 C at 1.48 Å", "C3": "2 O at 1.22 and 1.31 Å (124° apart) and 1 C at 1.51 Å", "C4": "2 H at 1.09 Å (112° apart), 1 C at 1.51 Å and 1 S at 1.82 Å (C–C–S 110°)", "C5": "2 H at 1.09 and 1.10 Å (106° apart) and 2 C at 1.48 and 1.52 Å (C–C–C 112°)", "H1": "1 N at 1.02 Å, facing 1 O at 2.20 Å (N–H···O 133°)", "H2": "1 O at 1.05 Å, facing 1 N at 1.56 Å (O–H···N 171°)", "H3": "1 N at 1.02 Å, facing 1 O at 1.92 Å (N–H···O 166°)", "H4, H5, H6 and H7": "1 C at 1.09 to 1.10 Å", "O1": "1 H at 1.05 Å and 1 C at 1.31 Å", "O2": "1 C at 1.22 Å", "N1 and N2": "1 C at 1.31 Å and 1 N at 1.38 Å (C–N–N 106 to 109°)", "N3": "2 C at 1.36 and 1.37 Å and 1 N at 1.39 Å", "N4": "2 H at 1.02 Å (110° apart) and 1 N at 1.39 Å", "S": "2 C at 1.74 and 1.82 Å (98° apart)"}, "lowest_mixture_of_other_formulas": [{"formula": "NH4CH2O2N", "space_group": "Ibam", "share_of_atoms": 0.455, "formation_energy_eV_per_atom": -0.731, "structure_is_from": "the Materials Project"}, {"formula": "C", "share_of_atoms": 0.222}, {"formula": "(NH4)2S5", "space_group": "P2_1/c", "share_of_atoms": 0.141, "formation_energy_eV_per_atom": -0.3, "structure_is_from": "the Materials Project"}, {"formula": "N2", "space_group": "P4_2/mnm", "share_of_atoms": 0.098, "formation_energy_eV_per_atom": -0.047, "structure_is_from": "the Materials Project"}, {"formula": "(NH4)2SO4", "space_group": "Pna2_1", "share_of_atoms": 0.085, "formation_energy_eV_per_atom": -0.92, "structure_is_from": "the Materials Project"}], "energy_above_that_mixture_meV_per_atom": 243}, "structure": {"cell": {"a": 6.108, "b": 11.164, "c": 10.744, "beta": 93.08}, "sites": [["C", "4e", 0.0303, 0.2206, 0.4942], ["C", "4e", 0.2488, 0.5987, 0.0081], ["C", "4e", 0.3207, 0.0551, 0.1563], ["C", "4e", 0.3888, 0.1596, 0.0785], ["C", "4e", 0.4537, 0.5379, 0.0511], ["H", "4e", 0.0957, 0.7135, 0.2518], ["H", "4e", 0.1479, 0.0076, 0.2939], ["H", "4e", 0.2748, 0.6925, 0.6913], ["H", "4e", 0.3835, 0.2433, 0.1304], ["H", "4e", 0.4209, 0.0169, 0.6326], ["H", "4e", 0.429, 0.1065, 0.4163], ["H", "4e", 0.4495, 0.6417, 0.4546], ["O", "4e", 0.1641, 0.0787, 0.2316], ["O", "4e", 0.4067, 0.5434, 0.6483], ["N", "4e", 0.0445, 0.1614, 0.5999], ["N", "4e", 0.1339, 0.5847, 0.9023], ["N", "4e", 0.151, 0.6839, 0.0765], ["N", "4e", 0.2246, 0.7201, 0.1957], ["S", "4e", 0.2074, 0.1726, 0.9388]], "relaxed_in": "r²SCAN+rVV10", "before_relaxation": {"source": "a measured one from the Crystallography Open Database", "space_group": "P2_1/c", "cell": {"a": 6.135, "b": 11.446, "c": 11.071, "beta": 93.13}, "sites": [["C", "4e", 0.0234, 0.2212, 0.4989], ["C", "4e", 0.2506, 0.5993, 0.0052], ["C", "4e", 0.3147, 0.0526, 0.1545], ["C", "4e", 0.38, 0.1562, 0.0801], ["C", "4e", 0.4517, 0.5364, 0.0495], ["H", "4e", 0.118, 0.7099, 0.234], ["H", "4e", 0.147, 0.014, 0.279], ["H", "4e", 0.266, 0.708, 0.6871], ["H", "4e", 0.375, 0.2266, 0.1287], ["H", "4e", 0.4173, 0.0143, 0.616], ["H", "4e", 0.4407, 0.0928, 0.4202], ["H", "4e", 0.4712, 0.6459, 0.4434], ["O", "4e", 0.1637, 0.0753, 0.2309], ["O", "4e", 0.398, 0.5427, 0.6448], ["N", "4e", 0.0373, 0.1652, 0.6022], ["N", "4e", 0.1397, 0.5871, 0.901], ["N", "4e", 0.1532, 0.6828, 0.0714], ["N", "4e", 0.2259, 0.7168, 0.1891], ["S", "4e", 0.1993, 0.1728, 0.9452]]}}, "measured": ["Measured at an unlisted temperature: a = 6.135 Å, b = 11.446 Å, c = 11.071 Å and β = 93.13° (Chu et al., Journal of Solid State Chemistry, 2010; COD 1563498). The relaxed volume is 5.8% smaller. In the measured cell, the relaxed fractional coordinates put every atom but H within 0.09 Å of its measured place, and every H within 0.25 Å. A measured place of H is often rough, above all where it was found with X-rays, which hardly see H and put it too near the atom that it is bonded to."], "notes_on_the_results": {"notes": ["DFT reaches this structure both by itself and after a learned potential has taken the relaxation's first steps. No distortion of lower symmetry was looked for, except any that an order of spins or orbitals brings, so the crystal may be unstable against one.", "Its volume ends 6% smaller than in the measured structure from which it began. The calculation leaves out thermal and zero-point expansion.", "The strongest bonds, judged by their lengths, form separate C₁₀H₁₄O₄N₈S₂ groups, and the shortest contact between those is H–N at 1.56 Å. Between atoms other than H it is O–N at 2.60 Å.", "No moments survive from a start with parallel spins.", "The band gap is direct, at the zone-boundary point k = (0.5, 0, 0). Here k is in the reciprocal axes of the conventional cell."]}, "run_times": {"relaxation_and_ground_state": ["The learned potential PET-MAD, first guess at the structure, which DFT may not use (76 atoms): 66 s on 4 vCPUs (AMD EPYC).", "r²SCAN+rVV10 single point, 2 runs (76 atoms, 12 k-points, spin-polarised): 34 to 37 s each on 16 vCPUs (Intel Xeon).", "r²SCAN+rVV10 relaxation, 4 runs (76 atoms): from 42 s (54 k-points, 2 steps) to 76 s (12 k-points, 15 steps) on 16 vCPUs (Intel Xeon), summing to 3.5 min.", "r²SCAN+rVV10 single point with band energies, 3 runs (76 atoms, 16 k-points): from 15 s (bands at 26 k-points) to 35 s (bands at 64 k-points) on 16 vCPUs, summing to 74 s.", "Together these used 98 vCPU-minutes."]}}